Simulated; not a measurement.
{"formula": "CsRbMnBr4", "space_group": "P2_1/m", "property": "orbital make-up of the electronic states", "method": {"name": "r²SCAN+U+rVV10 (U = 1.7 eV on Mn), with Löwdin's projections of the states", "program": "our DFT code", "known_error": "In our tests on eleven compounds of Cr to Ni, VASP's U, which acts on other orbitals than our DFT code's, gave the d states 1 to 9 points more of the valence edge, in one made the lowest empty state another band's, and moved the d states' centre up by up to 0.4 eV and the anion's p down by up to 0.6 in the five where those were compared, while another choice of orbitals often changes a share by 10 to 60% of itself."}, "notes": ["Our DFT code projects the states on free atoms' orbitals, made orthogonal by Löwdin's method, and our own script averages over energy, so counts and shares are approximate.", "A shell's centre is the mean energy of the middle 80% of its filled states, over all its element's atoms, and its marks are the means around their 10% and 90% points. Its count includes its share of the bonds, so a formally empty shell has one too.", "Energies are from the valence-band top, and states are counted down to −12 eV, or −17 for Cs 5p, Rb 4p and Br 4p. A shell may have gaps between its marks, so its centre is a mean and needn't be a level. Weight in a distant band can pull a mark far out, and the centre too.", "The U lowers the filled states of the shell that it acts on and raises the empty ones, so these figures depend on its size.", "The shares of the highest filled and the lowest empty state are means over any states that are degenerate with them. Those within 0.3 eV can differ, since a flatter band nearby can outweigh that state.", "The rest of the states lies in shells that aren't named, such as most elements' outer s, or in no orbital, as between the atoms. At the lowest empty state it is so large that the named shells are a poor description. Most metals' empty p shells aren't projected on, so their neighbours' counts and shares take in part of that weight.", "The empty d shell of Cs isn't projected on, so the other atoms' shares take in part of that weight.", "These states are calculated without spin–orbit coupling, which would split Br 4p, Cs 5p and Rb 4p.", "The remaining notes are on the crystal's structure and ground state.", "In our tests on five chlorides and bromides, the gap in r²SCAN with a U was up to 1.5 eV too narrow.", "r²SCAN+U+rVV10 can choose the wrong magnetic order, or give one to a crystal that really has none."], "structure": {"cell": {"a": 6.977, "b": 7.578, "c": 10.365, "beta": 111.75}, "sites": [["Cs", "2e", 0.1733, 0.25, 0.4056], ["Rb", "2e", 0.3083, 0.25, 0.9701], ["Mn", "2e", 0.6815, 0.25, 0.7824], ["Br", "2e", 0.8621, 0.25, 0.0428], ["Br", "2e", 0.9137, 0.25, 0.6505], ["Br", "4f", 0.5509, 0.4883, 0.2757]], "relaxed_in": "r²SCAN+U+rVV10 (U = 1.7 eV on Mn)", "starting_structure": "a calculated one from the Alexandria database"}, "values": {"filled_shells": {"Cs 5p": {"electrons_per_atom": 6.0, "centre_eV": -7.11, "lower_mark_eV": -7.2, "upper_mark_eV": -7.1}, "Rb 4p": {"electrons_per_atom": 6.0, "centre_eV": -9.74, "lower_mark_eV": -9.8, "upper_mark_eV": -9.7}, "Mn 3d": {"electrons_per_atom": 5.2, "centre_eV": -2.99, "lower_mark_eV": -3.7, "upper_mark_eV": -0.7}, "Br 4p": {"electrons_per_atom": 5.7, "centre_eV": -1.64, "lower_mark_eV": -3.1, "upper_mark_eV": -0.7}}, "shares_within_0.3_eV_of_the_valence_band_top_percent": {"Br 4p": 80, "Mn 3d": 19, "the rest": 2}, "shares_within_0.3_eV_of_the_conduction_band_bottom_percent": {"Mn 3d": 62, "Br 4p": 5, "the rest": 33}, "shares_of_the_highest_filled_state_percent": {"Br 4p": 82, "Mn 3d": 17, "the rest": 1}, "shares_of_the_lowest_empty_state_percent": {"Mn 3d": 5, "Br 4p": 4, "the rest": 92}}, "ground_state": {"method": "r²SCAN+U+rVV10", "program": "our DFT code", "energy_above_hull_meV_per_atom": 28, "magnetic_order": "antiferromagnetic"}, "notes_on_the_results": {"notes": ["The highest energy at which Cs 5p holds most of the states is −7.04 eV, and the next band begins 3.25 eV above that. The highest energy at which Rb 4p holds most of the states is −9.64 eV, and the next band begins 2.45 eV above that."]}, "run_times": {"this_property": ["Our DFT code, r²SCAN+U+rVV10 single point with density of states (14 atoms, 48 k-points, 432-point k-mesh for the density of states, spin-polarised): 3.4 min on 16 vCPUs (Intel Xeon)."]}}